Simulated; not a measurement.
{"formula": "HfB2", "space_group": "P6/mmm", "property": "relaxed structure and ground state", "method": {"name": "B3LYP", "program": "dft", "in_general": "The crystal is relaxed with density functional theory in a plane-wave PAW code, using B3LYP, a hybrid functional that was fitted to molecules, with a fifth of exact exchange, with spin. DFT starts from a learned potential's guess (PET-MAD or PET-OMat) where that lies near the starting structure, and from the starting structure too where the guess goes far. A few collinear magnetic orders are tried wherever a moment survives, and the relaxation keeps the starting symmetry unless such an order lowers it. All this is at 0 K, for perfectly ordered crystals, without zero-point energy, spin–orbit coupling, a Hubbard U or long-range dispersion forces. Here r²SCAN relaxes each crystal first and searches its magnetic orders. B3LYP then relaxes it again on a coarser k-mesh, and its energy is corrected to the usual mesh by the change that r²SCAN shows between the two. In HSE06, where we tested it, that leaves an error of about 2 meV per atom in an insulator, and up to 20 in a metal. Where both functionals give a crystal no moments and a gap of over 0.15 eV, and r²SCAN shows that the coarser mesh displaces its structure, that is corrected in the same way."}, "notes": ["B3LYP began from r²SCAN's result, and ran on a coarser k-mesh. Its energy is corrected to the usual mesh by the change that r²SCAN shows between the two, which in a metal leaves it uncertain by 5 to 20 meV per atom."], "structure": {"cell": {"a": 3.144, "c": 3.53}, "sites": [["Hf", "1a", 0, 0, 0], ["B", "2d", "1/3", "2/3", 0.5]], "relaxed_in": "B3LYP", "starting_structure": "a measured one from the Crystallography Open Database", "before_relaxation": {"space_group": "P6/mmm", "cell": {"a": 3.14, "c": 3.48}, "sites": [["Hf", "1a", 0, 0, 0], ["B", "2d", "1/3", "2/3", 0.5]]}}, "values": {"volume_Å3_per_atom": 10.07, "density_g_per_cm3": 11.0, "formation_energy_eV_per_atom": -0.954, "band_gap_eV": 0.0, "magnetic_order": "none"}, "measured": ["Measured at an unlisted temperature: a = 3.140 Å and c = 3.480 Å (Holleck, Journal of Nuclear Materials, 1967; COD 1510711). The relaxed volume is 1.7% larger."], "notes_on_the_results": {"notes": ["Relaxed HfB₂: space group P6/mmm, 3 atoms in the primitive cell, 10.07 Å³ per atom, 11.00 g/cm³", "Neighbours: Hf has 12 B at 2.53 Å and 8 Hf (6 at 3.14 and 2 at 3.53 Å). B has 3 B at 1.82 Å and 6 Hf at 2.53 Å.", "Formation energy: −0.954 eV per atom, from hcp Hf (space group P6_3/mmc) and α-rhombohedral B (space group R-3m).", "Magnetism: no moments. No lower state with moments came from a search in r²SCAN.", "r²SCAN had relaxed the crystal to 9.88 Å³ per atom.", "Band gap (B3LYP): none, so it is a metal."]}, "run_times": {"this_calculation": ["r²SCAN single point, 6 runs (3 atoms): from 1 s (1,210 k-points, light settings) to 5 s (1,210 k-points, spin-polarised, light settings) on 4 vCPUs, summing to 19 s.", "r²SCAN relaxation, 2 runs (3 atoms, 5 steps): 7 s (1,584 k-points) and 21 s (8,379 k-points) on 4 vCPUs (AMD EPYC).", "B3LYP relaxation (3 atoms, 900 k-points, 5 steps): 1.9 min on 16 vCPUs (Intel Xeon).", "Together these used 34 vCPU-minutes."]}}